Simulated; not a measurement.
{"formula": "Ag5F7", "space_group": "P-1", "property": "orbital make-up of the electronic states", "method": {"name": "r²SCAN, with Löwdin's projections of the states", "program": "our DFT code", "known_error": "In our tests on 61 crystals, our DFT code and VASP agreed within 0.05 eV on a centre and 1 point on a share nine times in ten, but another choice of orbitals often changes a share by 10 to 60% of itself, and typically moves a centre by 0.1 eV, or by 0.3 for an early metal's d and 0.7 for a metal's p."}, "notes": ["Our DFT code projects the states on free atoms' orbitals, made orthogonal by Löwdin's method, and our own script averages over energy, so counts and shares are approximate.", "A shell's centre is the mean energy of the middle 80% of its filled states, over all its element's atoms, and its marks are the means around their 10% and 90% points. Its count includes its share of the bonds, so a formally empty shell has one too.", "What a shell has below the lowest energy that is counted, as in the 2s bands of N, O and F, is left out, so its count can be short.", "Energies are from the valence-band top, and states are counted down to −12 eV. A shell may have gaps between its marks, so its centre is a mean and needn't be a level. Weight in a distant band can pull a mark far out, and the centre too.", "The shares of the highest filled and the lowest empty state are means over any states that are degenerate with them. Those within 0.3 eV can differ, since a flatter band nearby can outweigh that state.", "The rest of the states lies in shells that aren't named, such as most elements' outer s, or in no orbital, as between the atoms. Most metals' empty p shells aren't projected on, so their neighbours' counts and shares take in part of that weight.", "The remaining notes are on the crystal's structure and ground state.", "r²SCAN can choose the wrong magnetic order, or give one to a crystal that really has none."], "caution": "The crystal's structure or ground state is in some doubt; see the notes after the results.", "values": {"filled_shells": {"Ag 4d": {"electrons_per_atom": 9.7, "centre_eV": -1.77, "lower_mark_eV": -4.6, "upper_mark_eV": -0.5}, "F 2p": {"electrons_per_atom": 5.7, "centre_eV": -3.99, "lower_mark_eV": -5.4, "upper_mark_eV": -1.2}}, "shares_within_0.3_eV_of_the_valence_band_top_percent": {"Ag 4d": 67, "F 2p": 31, "the rest": 1}, "shares_within_0.3_eV_of_the_conduction_band_bottom_percent": {"Ag 4d": 62, "F 2p": 36, "the rest": 2}, "shares_of_the_highest_filled_state_percent": {"Ag 4d": 66, "F 2p": 32, "the rest": 2}, "shares_of_the_lowest_empty_state_percent": {"Ag 4d": 65, "F 2p": 32, "the rest": 3}}, "structure": {"cell": {"a": 3.348, "b": 5.68, "c": 9.579, "alpha": 104.77, "beta": 92.27, "gamma": 100.23}, "sites": [["Ag", "1a", 0, 0, 0], ["Ag", "2i", 0.14, 0.2248, 0.417], ["Ag", "2i", 0.3426, 0.5983, 0.1935], ["F", "1f", 0.5, 0, 0.5], ["F", "2i", -0.0376, 0.9387, 0.2097], ["F", "2i", 0.209, 0.4997, 0.6362], ["F", "2i", 0.2943, 0.6917, 0.9497]], "relaxed_in": "r²SCAN", "starting_structure": "a calculated one from the Alexandria database"}, "ground_state": {"method": "r²SCAN", "program": "our DFT code", "energy_above_hull_meV_per_atom": 2, "magnetic_order": "antiferromagnetic"}, "notes_on_the_results": {"notes": ["The remaining notes are on the crystal's structure and ground state.", "Without a U, the gap in r²SCAN of a compound with moments on an open d shell can be several times too narrow."]}, "run_times": {"this_property": ["Our DFT code, r²SCAN single point with density of states (24 atoms, 120 k-points, 594-point k-mesh for the density of states, spin-polarised): 2.2 min on 16 vCPUs (AMD EPYC)."]}}